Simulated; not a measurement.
{"formula": "CrPd2Au6", "space_group": "C2/m", "property": "plasma frequency and Fermi velocity", "method": {"name": "r²SCAN", "program": "The DFT code and BoltzTraP2 26.3.1", "known_error": "In our tests on 28 metals, its plasma frequencies missed the measured ones by 13% in the median and were mostly too high, most of all in the magnets Fe and FeSn, at 1.7 and 2.6 times the measured."}, "notes": ["BoltzTraP2 interpolated the bands from 3950 irreducible k-points. The sums over the Fermi surface are at 300 K, without spin–orbit coupling. The plasma frequency is Drude's, unscreened. All electrons are taken to have one mean free path λ, which isn't calculated. Correlations that make electrons heavier are left out.", "These are the figures of the magnetic order that is given, and can change much with that order.", "The remaining notes are on the crystal's structure and ground state.", "A non-collinear magnetic order, of which none was calculated, may be lower.", "r²SCAN can give a metal moments that are too large, or that the real one lacks, and can choose the wrong order."], "values": {"plasma_frequency_eV": 4.23, "rms_fermi_velocity_1e5_m_per_s": 5.77, "resistivity_times_mean_free_path_1e-16_ohm_m2": 17.9, "lowest_plasma_frequency_eV": 3.77, "highest_plasma_frequency_eV": 4.87, "resistivity_times_mean_free_path_along_best_axis_1e-16_ohm_m2": 14.2, "resistivity_times_mean_free_path_along_worst_axis_1e-16_ohm_m2": 20.8}, "structure": {"cell": {"a": 9.018, "b": 4.068, "c": 8.579, "beta": 108.02}, "sites": [["Cr", "2a", 0, 0, 0], ["Pd", "4i", 0.3368, 0, 0.7815], ["Au", "4i", 0.002, 0, 0.674], ["Au", "4i", 0.332, 0, 0.1071], ["Au", "4i", 0.3328, 0, 0.4448]], "relaxed_in": "r²SCAN", "starting_structure": "a calculated one from the Alexandria database"}, "ground_state": {"method": "r²SCAN", "program": "dft", "energy_above_hull_meV_per_atom": 0, "magnetic_order": "antiferromagnetic"}, "notes_on_the_results": {"notes": ["The plasma frequency is 4.87 eV along c, 3.97 along b and 3.77 normal to the bc plane, with a root mean square of 4.23. On their own k-mesh, these sums have 0.34 states per eV and atom at the Fermi level.", "The resistivity times λ is 14.2 × 10⁻¹⁶ Ω m² at 6° from c, 20.4 along b and 20.8 at 6° from the normal to the bc plane, with a harmonic mean of 17.9."]}, "run_times": {"this_property": ["r²SCAN single point with band energies, 30 runs (18 atoms, 300 k-points, spin-polarised): from 49 s (bands at 74 k-points) to 2.1 min (bands at 303 k-points) on 16 vCPUs (AMD EPYC), summing to 47 min.", "BoltzTraP2, band interpolation and Boltzmann transport, 4 runs (18 atoms, 18 bands): from 10 s (74 irreducible k-points) to 22 s (1,413 irreducible k-points) on 4 vCPUs (AMD EPYC), summing to 56 s.", "BoltzTraP2, band interpolation and Boltzmann transport (18 atoms, 18 bands, 3,950 irreducible k-points): 49 s on 32 vCPUs (AMD EPYC).", "Together these used 13 vCPU-hours."]}}